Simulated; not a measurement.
{"formula": "Na2AgOsCl8", "space_group": "P2/m", "property": "Bader charges", "method": {"name": "r²SCAN+rVV10, with Bader's analysis of the density", "program": "our DFT code", "known_error": "In our tests on over 100 crystals, our DFT code's and VASP's mean charges of an element differed by 0.01 e in the median, and by about 0.3 e at most, in perchlorates, where our DFT code's match a calculation with all the electrons."}, "notes": ["Sites are numbered by element in the order of the structure's list, and are given only where an element's atoms differ by 0.05 e or more.", "A Bader charge is not an oxidation state: in a salt it's usually smaller, and in an alloy it also counts how the atoms share the space.", "Our own script averages the atoms' charges, and gives any maximum of the density on a bond between two like atoms of a non-metal or metalloid to those atoms.", "The values leave out spin–orbit coupling.", "The remaining notes are on the crystal's structure and ground state.", "The ground state's two gaps alone don't show whether spin–orbit coupling has inverted the bands.", "Without a U, the gap in r²SCAN+rVV10 of a compound with moments on an open d shell can be several times too narrow.", "The magnetic orders were compared without spin–orbit coupling, which is strong on Os, and can change which is lowest.", "r²SCAN+rVV10 can choose the wrong magnetic order, or give one to a crystal that really has none."], "structure": {"cell": {"a": 5.791, "b": 8.15, "c": 6.169, "beta": 93.08}, "sites": [["Na", "2i", 0, 0.2432, 0], ["Ag", "1g", 0.5, 0, 0.5], ["Os", "1h", 0.5, 0.5, 0.5], ["Cl", "2m", 0.2393, 0, 0.1858], ["Cl", "2n", 0.2678, 0.5, 0.1813], ["Cl", "4o", 0.2755, 0.2949, 0.6392]], "relaxed_in": "r²SCAN+rVV10", "starting_structure": "a calculated one from the Alexandria database"}, "values": {"mean_charges_e": {"Na": 0.88, "Ag": 0.72, "Os": 1.65, "Cl": -0.52}, "charges_of_unlike_sites_e": {"Cl1": -0.66, "Cl2": -0.51, "Cl3": -0.45}, "mean_basin_volumes_Å3": {"Na": 9.1, "Ag": 20.2, "Os": 13.2, "Cl": 29.8}}, "ground_state": {"method": "r²SCAN+rVV10", "program": "our DFT code", "energy_above_hull_meV_per_atom": 52, "magnetic_order": "antiferromagnetic"}, "run_times": {"this_property": ["Our DFT code, r²SCAN+rVV10 single point with Bader charges (24 atoms, 144 k-points, spin-polarised): 1.9 min on 16 vCPUs (Intel Xeon)."]}}